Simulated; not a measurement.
{"formula": "Ca4Al6WO16", "space_group": "I-43m", "property": "relaxed structure and ground state", "method": {"name": "B3LYP", "program": "dft", "in_general": "The crystal is relaxed with density functional theory in a plane-wave PAW code, using B3LYP, a hybrid functional that was fitted to molecules, with a fifth of exact exchange, with spin. DFT starts from a learned potential's guess (PET-MAD or PET-OMat) where that lies near the starting structure, and from the starting structure too where the guess goes far. A few collinear magnetic orders are tried wherever a moment survives, and the relaxation keeps the starting symmetry unless such an order lowers it. All this is at 0 K, for perfectly ordered crystals, without zero-point energy, spin–orbit coupling, a Hubbard U or long-range dispersion forces. Here r²SCAN relaxes each crystal first and searches its magnetic orders. B3LYP then relaxes it again on a coarser k-mesh, and its energy is corrected to the usual mesh by the change that r²SCAN shows between the two. In HSE06, where we tested it, that leaves an error of about 2 meV per atom in an insulator, and up to 20 in a metal. Where both functionals give a crystal no moments and a gap of over 0.15 eV, and r²SCAN shows that the coarser mesh displaces its structure, that is corrected in the same way."}, "structure": {"cell": {"a": 9.42}, "sites": [["Ca", "8c", 0.2479, 0.2479, 0.2479], ["Al", "12d", 0.25, 0.5, 0], ["W", "2a", 0, 0, 0], ["O", "8c", 0.1088, 0.1088, 0.1088], ["O", "24g", 0.1534, 0.1534, 0.5421]], "relaxed_in": "B3LYP", "starting_structure": "a calculated one from the Materials Project", "before_relaxation": {"space_group": "I-43m", "cell": {"a": 9.46}, "sites": [["Ca", "8c", 0.249, 0.249, 0.249], ["Al", "12d", 0.25, 0.5, 0], ["W", "2a", 0, 0, 0], ["O", "8c", 0.1104, 0.1104, 0.1104], ["O", "24g", 0.1534, 0.1534, 0.5437]]}}, "values": {"volume_Å3_per_atom": 15.48, "density_g_per_cm3": 3.03, "formation_energy_eV_per_atom": -3.317, "band_gap_eV": 5.8, "least_direct_gap_eV": 5.8, "magnetic_order": "none"}, "notes_on_the_results": {"notes": ["Relaxed Ca₄Al₆WO₁₆: space group I-43m, 27 atoms in the primitive cell, 15.48 Å³ per atom, 3.03 g/cm³", "Neighbours: Ca has 7 O (1 at 2.27, 3 at 2.34 and 3 at 3.04 Å). Al has 4 O at 1.75 Å [AlO₄ tetrahedron, angles 106 to 117°]. W has 4 O at 1.78 Å [WO₄ tetrahedron]. O1 has 1 W at 1.78 Å and 1 Ca at 2.27 Å. O2 has 2 Al at 1.75 Å (144° apart) and 2 Ca at 2.34 and 3.04 Å. The shortest Al–Al distance is 3.33 Å and Ca–Al 3.33 Å.", "Formation energy: −3.317 eV per atom, from fcc Ca (space group Fm-3m), fcc Al (space group Fm-3m), bcc W (space group Im-3m) and O₂ molecules.", "Magnetism: no moments.", "r²SCAN had relaxed the crystal to 15.20 Å³ per atom.", "Band gap (B3LYP): 5.80 eV, direct, at Γ. On this structure r²SCAN's gap is 4.46 eV, and direct."]}, "run_times": {"this_calculation": ["The learned potential PET-MAD, first guess at the structure, which DFT may not use (27 atoms): 17 s on 4 vCPUs (AMD EPYC).", "r²SCAN single point, 4 runs (27 atoms): from 10 s (2×2×2 k-mesh) to 26 s (5×5×5 k-mesh) on 4 vCPUs (AMD EPYC), summing to 82 s.", "r²SCAN relaxation (27 atoms, 3×3×3 k-mesh, 5 steps): 23 s on 4 vCPUs (AMD EPYC).", "B3LYP relaxation (27 atoms, 2×2×2 k-mesh, 5 steps): 26 s on 16 vCPUs (Intel Xeon).", "r²SCAN single point with band energies (27 atoms, 3×3×3 k-mesh, bands at 22 k-points): 11 s on 16 vCPUs (Intel Xeon).", "r²SCAN single point with band energies (27 atoms, 3×3×3 k-mesh, bands at 2 k-points): 14 s on 4 vCPUs (AMD EPYC).", "B3LYP single point (27 atoms, 3×3×3 k-mesh): 17 s on 16 vCPUs (AMD EPYC).", "Together these used 23 vCPU-minutes."]}}